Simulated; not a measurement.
{"formula": "Rb2LiNp2S6", "space_group": "C2/m", "property": "refractive index and optical absorption", "method": {"name": "r²SCAN+rVV10 by independent particles, moved to HSE06's gap, without excitons, local fields, phonons or spin–orbit coupling", "program": "dft", "known_error": "We have no test on magnets, and in our tests on 54 other crystals with direct gaps over 1.2 eV, it missed the refractive index measured below the gap by 3% on average."}, "notes": ["In a magnet one shift for all transitions is crude, and those within an ion's own shell, which colour many such crystals, are missing. Its magnetic order, with its orbitals, has less symmetry than the given structure, and so adds to any difference between polarisations. Domains, or warmth, would average that part out. With Np, spin–orbit coupling could lower the edge by anything from almost nothing to about 1.2 eV, and no value from this spectrum is corrected for that. If p, d or f levels of Np form a band edge, spin–orbit coupling mixes them, which can brighten a weak or forbidden transition, though not one that parity forbids, and can shrink the spread between polarisations. r²SCAN+rVV10 misplaces the f levels of Np, so the transitions from or to them are unreliable.", "Spin–orbit coupling, which is left out, splits a partly filled f shell, and may change the gap and this spectrum markedly.", "The onsets share the error of HSE06's gap. We have no test on such magnets, and in our tests on four magnetic dioxides of actinides HSE06 missed the measured gap by 0.3 eV on average.", "The remaining notes are on the crystal's structure and ground state.", "A partly filled 5f shell has several states in r²SCAN, and a calculation can end in one that is up to 0.1 eV per atom above the lowest, with another gap and another ranking of the magnetic orders.", "The ground state's moments on neptunium are the spins alone, without the orbital moments that spin–orbit coupling brings. The real moments on neptunium, and their order, may be quite different, or they may vanish.", "r²SCAN puts the filled 5f levels of neptunium too high and the empty ones too low, so the real gap may be much wider than r²SCAN's.", "r²SCAN+rVV10 can choose the wrong magnetic order, or give one to a crystal that really has none."], "caution": "Some of these results are doubtful; see the notes after them.", "values": {"refractive_index_at_long_wavelengths": 2.66, "electronic_permittivity": 7.07, "refractive_index_at_589_nm": 2.53, "refractive_index_at_589_nm_by_polarisation": {"at 16° from c": 2.36, "at 24° from b": 2.49, "at 20° from a": 2.74}, "birefringence_at_long_wavelengths": 1.02, "birefringence_at_589_nm": 0.372, "abbe_number": null, "onset_of_direct_absorption_at_1_per_μm_eV": 1.0, "onset_above_band_gap_eV": 0.01, "onset_of_direct_absorption_at_10_per_μm_eV": 1.02, "direct_absorption_at_589_nm_per_μm": 3.7, "efficiency_of_an_ideal_solar_cell_0.5_μm_thick_by_direct_absorption_percent": 30.9}, "structure": {"cell": {"a": 6.926, "b": 11.821, "c": 7.935, "beta": 105.5}, "sites": [["Rb", "4g", 0, 0.1581, 0], ["Li", "2c", 0, 0, 0.5], ["Np", "4h", 0, 0.3326, 0.5], ["S", "4i", 0.2912, 0, 0.3187], ["S", "8j", 0.2306, 0.1753, 0.6866]], "relaxed_in": "r²SCAN+rVV10", "starting_structure": "a calculated one from the Alexandria database"}, "ground_state": {"method": "r²SCAN+rVV10", "program": "dft", "energy_above_hull_meV_per_atom": 82, "magnetic_order": "antiferromagnetic"}, "notes_on_the_results": {"notes": ["Every transition is moved up by 0.36 eV, which makes the least direct gap 1.00 eV, as in HSE06. That is also its band gap, to within 0.02 eV.", "The transition across r²SCAN+rVV10's least direct gap is weak: its Kane energy 2|p|²/m is 0.33 eV, as a mean over polarisations. The first transition at that point whose mean Kane energy is 1 eV or more lies 2.89 eV higher. But absorption is strong just above that gap, so the transition across the least direct gap doesn't describe the edge.", "Some polarisation reaches 1 per μm at 1.00 eV, and at 2.11 eV all of them do, a spread of 1.11 eV. The first polarisation lies at 15° from b and the last at 7° from c, 88° apart.", "Up to 8 eV, the mean ε₂, smoothed by 0.1 eV, has peaks of 5.6 at 1.1 eV, 3.7 at 1.5 eV, 4.2 at 4.5 eV and 4.0 at 5.5 eV.", "Light of 589 nm lies above the direct gap, so the index there is the real part of a complex one, which we haven't tested and which can change fast with the wavelength. The mean index rises by 0.3243 from 656 to 486 nm, for an Abbe number of 4.8, which doesn't count, since the crystal absorbs at or near those wavelengths.", "Sunlight (AM1.5G) offers 48.9 mA/cm² above the band gap of 0.99 eV, of which a film 500 nm thick on a mirror, with no reflection at its front, absorbs 48.0. With only the radiative loss of a perfect absorber with that gap, a film's efficiency would be 30.9%."]}, "run_times": {"this_property": ["HSE06 single point with band energies, 2 runs (22 atoms, 18 k-points, bands at 7 k-points, spin-polarised): 16 to 49 min each on 32 vCPUs (Intel Xeon).", "PBEsol+U single point, 2 runs (22 atoms, 6 k-points, spin-polarised): 57 s to 4.9 min each on 4 vCPUs (Intel Xeon).", "PBEsol+U search for the lowest filling of the orbitals (22 atoms, 6 k-points, spin-polarised, light settings): 10 min on 4 vCPUs (Intel Xeon).", "r²SCAN+rVV10 single point with independent-particle optics, with its SCF unconverged (22 atoms, 72 k-points, 159 empty bands, spin-polarised): 6.6 min on 16 vCPUs (Intel Xeon).", "r²SCAN+rVV10 single point with independent-particle optics (22 atoms, 72 k-points, 159 empty bands, k·p interpolation between the k-points, spin-polarised): 41 min on 32 vCPUs (Intel Xeon).", "r²SCAN+rVV10 single point with independent-particle optics (22 atoms, 72 k-points, 1 k-point for the optics, 83 empty bands, spin-polarised): 13 min on 16 vCPUs (Intel Xeon).", "Together these used 63 vCPU-hours."]}}